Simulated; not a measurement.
{"formula": "K2MnCr2Se6", "space_group": "C2/m", "property": "Bader charges", "method": {"name": "r²SCAN+rVV10, with Bader's analysis of the density", "program": "our DFT code", "known_error": "In our tests on over 100 crystals, our DFT code's and VASP's mean charges of an element differed by 0.01 e in the median, and by about 0.3 e at most, in perchlorates, where our DFT code's match a calculation with all the electrons."}, "notes": ["A Bader charge is not an oxidation state: in a salt it's usually smaller, and in an alloy it also counts how the atoms share the space.", "Our own script averages the atoms' charges, and gives any maximum of the density on a bond between two like atoms of a non-metal or metalloid to those atoms.", "The remaining notes are on the crystal's structure and ground state.", "Without a U, the gap in r²SCAN+rVV10 of a compound with moments on an open d shell can be several times too narrow.", "r²SCAN+rVV10 can choose the wrong magnetic order, or give one to a crystal that really has none."], "caution": "The crystal's structure or ground state is in some doubt; see the notes after the results.", "values": {"mean_charges_e": {"K": 0.8, "Mn": 1.2, "Cr": 1.28, "Se": -0.89}, "mean_basin_volumes_Å3": {"K": 21.7, "Mn": 10.4, "Cr": 10.7, "Se": 31.6}}, "structure": {"cell": {"a": 6.406, "b": 11.087, "c": 7.879, "beta": 105.93}, "sites": [["K", "4g", 0, 0.1678, 0], ["Mn", "2c", 0, 0, 0.5], ["Cr", "4h", 0, 0.3324, 0.5], ["Se", "4i", 0.2708, 0, 0.3201], ["Se", "8j", 0.2265, 0.1633, 0.6796]], "relaxed_in": "r²SCAN+rVV10", "starting_structure": "a calculated one from the Alexandria database"}, "ground_state": {"method": "r²SCAN+rVV10", "program": "our DFT code", "energy_above_hull_meV_per_atom": 0, "magnetic_order": "ferromagnetic", "kind_of_order_is_decided_in_this_method": false}, "notes_on_the_results": {"notes": ["The remaining notes are on the crystal's structure and ground state.", "The magnetic order is undecided, since the lowest states are too close to rank with confidence.", "The gap depends on the order: in r²SCAN+rVV10 and on the same k-points, another state, with opposed spins and no net moment, has a gap that is 0.13 eV wider."]}, "run_times": {"this_property": ["Our DFT code, r²SCAN+rVV10 single point with Bader charges (11 atoms, 192 k-points, spin-polarised): 85 s on 16 vCPUs (Intel Xeon)."]}}